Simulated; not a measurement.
{"formula": "Ag3AmF7", "space_group": "Cm", "property": "electric field gradients and quadrupole couplings", "method": {"name": "r²SCAN", "program": "dft", "known_error": "In our tests on 74 crystals, none a known magnet or with a U, 83 quadrupole couplings lay typically 10% from the measured ones, but small ones can be far off, and in four salts with nearly degenerate d orbitals Fe's Mössbauer splittings were mostly 1.6 to 3 times too large."}, "notes": ["The gradients are for atoms at rest. Vzz is the tensor's principal value of largest size. A site's number counts its element's sites in the structure's order.", "Spin–orbit coupling is left out, which can move the gradients at and beside Am. In our tests it moved some heavy elements' by next to nothing, and Bi's in Bi₂Se₃ by over half.", "The gradients are those of the magnetic state, whose order, uneven filling of the orbitals or slight distortion can give a site a gradient or an asymmetry that the structure's symmetry forbids. Where it makes a site's atoms differ, the largest is given.", "The remaining notes are on the crystal's structure and ground state.", "Nearly all the compounds of Am from which the hull is built are copies of like elements' compounds, so a missing competing phase is likelier than usual.", "A partly filled 5f shell has several states in r²SCAN, and a calculation can end in one that is up to 0.1 eV per atom above the lowest, with another gap and another ranking of the magnetic orders. In our tests against measurement, r²SCAN bound trivalent americium too weakly, by about 0.8 eV for each Am atom, and tetravalent by 0.4. So it can make americium divalent where it really isn't.", "The ground state's moments on americium are the spins alone, without the orbital moments that spin–orbit coupling brings. In trivalent americium, the usual kind, the orbital moment cancels the spin, so americium may really have no moment.", "r²SCAN puts the filled 5f levels of americium too high and the empty ones too low, so the real gap may be much wider than r²SCAN's, as it was by 1.5 to 2 eV in our tests of three dioxides.", "r²SCAN can choose the wrong magnetic order, or give one to a crystal that really has none."], "caution": "The crystal's structure or ground state is in some doubt; see the notes after the results.", "structure": {"cell": {"a": 8.243, "b": 7.765, "c": 6.885, "beta": 126.35}, "sites": [["Ag", "2a", 0, 0, 0], ["Ag", "4b", 0.0199, 0.2346, 0.515], ["Am", "2a", 0.5269, 0, 0.9907], ["F", "2a", 0.2171, 0, 0.8924], ["F", "2a", 0.6322, 0, 0.746], ["F", "2a", 0.8758, 0, 0.238], ["F", "4b", 0.1145, 0.2958, 0.2509], ["F", "4b", 0.3946, 0.2237, 0.7513]], "relaxed_in": "r²SCAN", "starting_structure": "a guess, made by putting other elements into another crystal's structure, with its cell estimated from like compounds, by learned potentials and a fit to DFT's volumes"}, "values": {"sites": {"Ag1": {"Vzz_1e21_V_per_m2": -5.22, "asymmetry": 0.55, "Vzz_axis": "towards a neighbouring F"}, "Ag2": {"Vzz_1e21_V_per_m2": 7.17, "asymmetry": 0.42, "Vzz_axis": "at 81° to its shortest bond (to F)"}, "Am": {"Vzz_1e21_V_per_m2": null}, "F1": {"Vzz_1e21_V_per_m2": 4.41, "asymmetry": 0.34}, "F2": {"Vzz_1e21_V_per_m2": 1.81, "asymmetry": 0.53}, "F3": {"Vzz_1e21_V_per_m2": 1.86, "asymmetry": 0.22}, "F4": {"Vzz_1e21_V_per_m2": 5.63, "asymmetry": 0.47}, "F5": {"Vzz_1e21_V_per_m2": 4.15, "asymmetry": 0.27}}}, "ground_state": {"method": "r²SCAN", "program": "dft", "energy_above_hull_meV_per_atom": 20, "magnetic_order": "ferromagnetic", "kind_of_order_is_decided_in_this_method": false}, "notes_on_the_results": {"notes": ["In 10²¹ V/m², Vzz comes out as +15.5 (asymmetry 0.72) at Am. That isn't given as a value, since the f shell may be partly filled, and this calculation can't be relied on for which of its orbitals are filled.", "By Löwdin's projections, Ag1's d orbitals hold 9.94 electrons, and dxy + dx²−y² − (dxz + dyz)/2 − dz² is +0.03, with z along the axis of Vzz; Ag2's d orbitals hold 9.92 electrons, and dxy + dx²−y² − (dxz + dyz)/2 − dz² is −0.02, with z along the axis of Vzz. These counts move charge from anions to cations, so they compare only between sites with like neighbours, and to about 0.03 electron. A positive imbalance makes Vzz more positive, but uneven p orbitals, which aren't counted, often outweigh it.", "The remaining notes are on the crystal's structure and ground state.", "The magnetic order is undecided, since the lowest states are too close to rank with confidence."]}, "run_times": {"this_property": ["r²SCAN single point with electric field gradients (11 atoms, 240 k-points, spin-polarised): 90 s on 16 vCPUs (AMD EPYC).", "r²SCAN single point (11 atoms, 240 k-points, spin-polarised): 53 s on 16 vCPUs (AMD EPYC).", "Together these used 38 vCPU-minutes."]}}